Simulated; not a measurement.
{"formula": "Cu2PtGa", "space_group": "P4/mmm", "property": "orbital make-up of the electronic states", "method": {"name": "r²SCAN, with Löwdin's projections of the states", "program": "our DFT code", "known_error": "In our tests on 61 crystals, our DFT code and VASP agreed within 0.05 eV on a centre and 1 point on a share nine times in ten, but another choice of orbitals often changes a share by 10 to 60% of itself, and typically moves a centre by 0.1 eV, or by 0.3 for an early metal's d and 0.7 for a metal's p."}, "notes": ["Our DFT code projects the states on free atoms' orbitals, made orthogonal by Löwdin's method, and our own script averages over energy, so counts and shares are approximate.", "A shell's centre is the mean energy of the middle 80% of its filled states, over all its element's atoms, and its marks are the means around their 10% and 90% points. Its count includes its share of the bonds, so a formally empty shell has one too.", "Energies are from the Fermi level, and states are counted down to −12 eV, or −17 for Ga 4s and Ga 4p. A shell may have gaps between its marks, so its centre is a mean and needn't be a level. Weight in a distant band can pull a mark far out, and the centre too.", "Densities of states are of both spins, and are converged to about 5%, except beside narrow peaks and in dips. Those at the Fermi level are averaged over about 0.1 eV, so beside a steep edge they take in its tail.", "The rest of the states lies in shells that aren't named, such as most elements' outer s, or in no orbital, as between the atoms. Most metals' empty p shells aren't projected on, so their neighbours' counts and shares take in part of that weight.", "These states are calculated without spin–orbit coupling, which would split Pt 5d."], "values": {"filled_shells": {"Cu 3d": {"electrons_per_atom": 9.7, "centre_eV": -3.29, "lower_mark_eV": -4.9, "upper_mark_eV": -2.1}, "Pt 5d": {"electrons_per_atom": 9.1, "centre_eV": -4.0, "lower_mark_eV": -6.1, "upper_mark_eV": -1.8}, "Ga 4s": {"electrons_per_atom": 1.3, "centre_eV": -7.53, "lower_mark_eV": -10.3, "upper_mark_eV": -1.6}, "Ga 4p": {"electrons_per_atom": 2.5, "centre_eV": -4.77, "lower_mark_eV": -8.0, "upper_mark_eV": -0.8}}, "states_at_the_fermi_level_per_eV_per_atom": 0.42, "mean_states_per_eV_per_atom_in_ranges_from_the_fermi_level": {"−1.5 to 0 eV": 0.3, "−0.3 to 0 eV": 0.37, "0 to 0.3 eV": 0.41, "0 to 1.5 eV": 0.3}, "shares_at_the_fermi_level_percent": {"Ga 4p": 34, "Pt 5d": 24, "Cu 3d": 21, "Ga 4s": 4, "the rest": 18}, "states_at_the_fermi_level_per_eV_per_atom_of_its_element": {"Cu 3d": 0.17, "Pt 5d": 0.4, "Ga 4s": 0.06, "Ga 4p": 0.56}}, "structure": {"cell": {"a": 3.701, "c": 3.836}, "sites": [["Cu", "2e", 0, 0.5, 0.5], ["Pt", "1a", 0, 0, 0], ["Ga", "1c", 0.5, 0.5, 0]], "relaxed_in": "r²SCAN", "starting_structure": "a calculated one from the Alexandria database"}, "ground_state": {"method": "r²SCAN", "program": "our DFT code", "energy_above_hull_meV_per_atom": 19, "magnetic_order": "none"}, "notes_on_the_results": {"notes": ["Within 1.5 eV of the Fermi level the density of states, per eV and atom and averaged over about 0.1 eV, is highest (0.57) at the lower end of that range. Within 1.5 eV of the Fermi level it is lowest (0.16) at −0.60 eV."]}, "run_times": {"this_property": ["Our DFT code, r²SCAN single point with density of states (4 atoms, 900 k-points, 5,508-point k-mesh for the density of states): 24 s on 4 vCPUs (AMD EPYC)."]}}